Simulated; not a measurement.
{"formula": "Fe2Pd9In", "space_group": "P4/mmm", "property": "magnetocrystalline anisotropy and orbital moments", "method": {"name": "r²SCAN with spin–orbit coupling, in the projected form, by second variation, summed by tetrahedra", "program": "dft", "known_error": "On 20 ferromagnetic metals in our tests, given their measured structures and orders, it had the measured easy direction for 16 and the anisotropy constant within a factor of two for 10, but another order can reverse its sign. r²SCAN has no unique form for spins that can tilt. On 60 random magnets with small cells, in the DFT code but with smearing, older PAW data and coarser k-meshes, the spin–orbit part in its multicollinear form, which we trust less, differed from the projected form's by a median of 21%, and had the other sign for 6. In the projected form, second variation came within 10% of self-consistent runs for 56 of the 58 of those that had both."}, "notes": ["The anisotropy is for 0 K, and includes the dipolar energy. We haven't tested the orbital moments against measurements.", "An element's sites are numbered as they come in the structure.", "The remaining notes are on the crystal's structure and ground state.", "r²SCAN puts the magnetic metals Cr, Fe and Co too low in energy beside many of their compounds, so one that has been made can seem unstable, most of all where that element is among its competing phases.", "r²SCAN can give a metal moments that are too large, or that the real one lacks, and can choose the wrong order."], "structure": {"cell": {"a": 3.911, "c": 11.693}, "sites": [["Fe", "2g", 0, 0, 0.3356], ["Pd", "1c", 0.5, 0.5, 0], ["Pd", "2e", 0, 0.5, 0.5], ["Pd", "2h", 0.5, 0.5, 0.3385], ["Pd", "4i", 0, 0.5, 0.1774], ["In", "1a", 0, 0, 0]], "relaxed_in": "r²SCAN", "starting_structure": "a calculated one from the Alexandria database"}, "values": {"anisotropy_constant_MJ_per_m3": -0.21, "anisotropy_energy_meV_per_magnetic_atom": -0.11, "easy_plane_at_right_angles_to": "c", "direction_is_clear_of_the_k_point_error": true, "field_that_turns_it_out_of_the_plane_T": 0.9, "spin_magnetisation_T": 0.58, "orbital_moments_μB": {"spins along c": {"Fe": 0.062, "Pd1": -0.001, "Pd2": 0.033, "Pd3": 0.034, "Pd4": 0.024}, "spins along a": {"Fe": 0.062, "Pd1": 0.005, "Pd2": 0.034, "Pd3": 0.033, "Pd4": 0.022}}}, "ground_state": {"method": "r²SCAN", "program": "dft", "energy_above_hull_meV_per_atom": 12, "magnetic_order": "ferromagnetic"}, "notes_on_the_results": {"notes": ["Spin–orbit coupling is added to the collinear state by second variation. In r²SCAN the spin moments within atomic spheres are Fe 3.55, Pd1 0.05, Pd2 0.33, Pd3 0.32, Pd4 0.21 μB. The magnetic atoms are taken to be those of Fe.", "The spins lie in the plane at right angles to c. Along c they cost 0.115 meV per magnetic atom more, so K = −0.205 MJ/m³, to within about 0.038 from the k-points and how they are summed.", "In meV per magnetic atom, the energy along a less that along c is made of −0.125 from spin–orbit coupling in second variation with smearing, +0.043 from removing the smearing and −0.033 from the dipolar fields between the atoms (without a sample's shape). Half the change in each element's spin–orbit energy is Fe −0.011, Pd −0.096, In −0.008. That splits what two elements cause together equally between them, and would add up to the first part if second order were exact.", "Orbital moments are means over a site's atoms, projected on orthogonalised (Löwdin) atomic orbitals, in second variation, and positive where parallel to the atom's spin.", "As a magnet it has no easy axis, and so no magnetic hardness.", "The dipolar part is summed over the spin density of the run without spin–orbit coupling. It leaves out each atom's field on itself, taking an atom to be all the points that lie nearest to it.", "In its projected form, r²SCAN sees the spin density only along the direction that is being tested, so a tilt of the spins away from that direction has no exchange field.", "The finest k-mesh has 1,600 points. The directions' energies are summed on it by tetrahedra, which have no smearing but converge more slowly with the k-mesh. The density, the spin and orbital moments and the elements' shares have a Gaussian smearing of 0.1 eV. The PAW data and the cutoff, of 561 eV, are the defaults of the DFT code."]}, "run_times": {"this_property": ["r²SCAN single point (12 atoms, 200 k-points, spin-polarised): 21 s on 4 vCPUs (AMD EPYC).", "NumPy and SciPy, dipolar sum over the spin density: 4 s on 4 vCPUs (AMD EPYC).", "r²SCAN single point with force-theorem magnetic anisotropy, continued from the converged state (12 atoms, 200 k-points, 1,600-point k-mesh for the non-self-consistent bands, spin-polarised): 2.9 min on 4 vCPUs (AMD EPYC).", "Together these used 13 vCPU-minutes."]}}